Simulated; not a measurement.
{"formula": "SnSbS2Br", "space_group": "P2_1/m", "property": "effective masses", "method": {"name": "r²SCAN+rVV10 without spin–orbit coupling or phonons, as the bare bands' conductivity masses, averaged over each edge's carriers at 300 K", "program": "The DFT code and BoltzTraP2 26.3.1", "known_error": "In our tests against HSE06 with spin–orbit coupling, r²SCAN's mean masses were 8% off for the electrons of 12 semiconductors and 13% off for the holes of nine, which were mostly too light."}, "notes": ["A carrier's mass is the harmonic mean over directions.", "The distance to the next band is the least at one k-point, among the states within 0.1 eV of the edge.", "Spin–orbit coupling on its heavy atoms can change the masses markedly.", "Coordinates of k are in the reciprocal axes of the conventional cell.", "The remaining notes are on the crystal's structure and ground state.", "The gap in r²SCAN+rVV10 is typically 20 to 30% too narrow, by our tests."], "values": {"electron_mass_mₑ": 0.34, "electron_masses_by_direction_mₑ": {"along b": 0.22, "at 4° from [10−1]": 0.31, "at 18° from [101]": 0.85}, "electron_density_of_states_mass_mₑ": 0.37, "effective_density_of_conduction_states_at_300_K_per_cm3": 5.7e+18, "conduction_bottom_at": "zone-boundary point k = (0.5, 0, −0.5)", "distance_to_the_next_conduction_band_eV": 0.93, "hole_mass_mₑ": 1.6, "hole_masses_by_direction_mₑ": {"at 6° from a": 0.87, "along b": 2.8, "at 6° from the normal to the ab plane": 3.2}, "hole_density_of_states_mass_mₑ": 3.0, "effective_density_of_valence_states_at_300_K_per_cm3": 1.3e+20, "valence_top_at": "near k = (0, 0.1, 0)", "distance_to_the_next_valence_band_eV": 0.38}, "structure": {"cell": {"a": 7.915, "b": 3.899, "c": 10.1, "beta": 104.58}, "sites": [["Sn", "2e", 0.2187, 0.25, 0.0127], ["Sb", "2e", 0.7168, 0.25, 0.5401], ["S", "2e", 0.4357, 0.25, 0.3534], ["S", "2e", 0.8945, 0.25, 0.8593], ["Br", "2e", 0.1867, 0.25, 0.6443]], "relaxed_in": "r²SCAN+rVV10", "starting_structure": "a calculated one from the Alexandria database"}, "ground_state": {"method": "r²SCAN+rVV10", "program": "dft", "energy_above_hull_meV_per_atom": 77, "magnetic_order": "none"}, "run_times": {"this_property": ["r²SCAN+rVV10 single point with band energies, 6 runs (10 atoms, 30 k-points): from 8 s (bands at 52 k-points) to 18 s (bands at 256 k-points) on 16 vCPUs (Intel Xeon), summing to 78 s.", "r²SCAN+rVV10 single point with band energies (10 atoms, 30 k-points, bands at 1 k-point): 12 s on 4 vCPUs (Intel Xeon).", "BoltzTraP2, band interpolation and Boltzmann transport (10 atoms, 3 bands, 762 irreducible k-points): 25 s on 4 vCPUs (AMD EPYC).", "Together these used 23 vCPU-minutes."]}}